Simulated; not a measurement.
{"formula": "RbTl2RuF8", "space_group": "P2/m", "property": "electric field gradients and quadrupole couplings", "method": {"name": "r²SCAN", "program": "dft", "known_error": "In our tests on 74 crystals, none a known magnet or with a U, 83 quadrupole couplings lay typically 10% from the measured ones, but small ones can be far off, and in four salts with nearly degenerate d orbitals Fe's Mössbauer splittings were mostly 1.6 to 3 times too large."}, "notes": ["The gradients are for atoms at rest. Vzz is the tensor's principal value of largest size. A coupling is the size of eQVzz/h, for the isotope's tabulated quadrupole moment Q (Stone, IAEA, INDC(NDS)-0833, 2021). A site's number counts its element's sites in the structure's order.", "Spin–orbit coupling is left out, which can move the gradients at and beside Tl. In our tests it moved some heavy elements' by next to nothing, and Bi's in Bi₂Se₃ by over half.", "We haven't compared a gradient at Tl with measurement, so the known error doesn't cover it.", "The gradients are those of the magnetic state, whose order, uneven filling of the orbitals or slight distortion can give a site a gradient or an asymmetry that the structure's symmetry forbids. Where it makes a site's atoms differ, the largest is given. An NQR line leaves out the hyperfine field of that order, which would split it.", "The remaining notes are on the crystal's structure and ground state.", "The magnetic orders were compared without spin–orbit coupling, which is strong on Ru, and can change which is lowest.", "r²SCAN can choose the wrong magnetic order, or give one to a crystal that really has none."], "caution": "The crystal's structure or ground state is in some doubt; see the notes after the results.", "structure": {"cell": {"a": 4.713, "b": 8.047, "c": 6.44, "beta": 96.2}, "sites": [["Rb", "1a", 0, 0, 0], ["Tl", "2l", 0.5, 0.2401, 0.5], ["Ru", "1b", 0, 0.5, 0], ["F", "2m", 0.4836, 0, 0.7283], ["F", "2n", 0.352, 0.5, 0.1617], ["F", "4o", 0.1119, 0.3317, 0.8232]], "relaxed_in": "r²SCAN", "starting_structure": "a calculated one from the Alexandria database"}, "values": {"sites": {"Rb": {"Vzz_1e21_V_per_m2": -5.07, "asymmetry": 0.04, "Vzz_axis": "at 31° to its shortest bond (to F)", "isotope": "87Rb", "quadrupole_coupling_size_MHz": 16.4, "highest_NQR_line_MHz": 8.19}, "Tl": {"Vzz_1e21_V_per_m2": 26.5, "asymmetry": 0.79}, "Ru": {"Vzz_1e21_V_per_m2": -4.19, "asymmetry": 0.69, "isotope": "101Ru", "quadrupole_coupling_size_MHz": 46.6, "highest_NQR_line_MHz": 13.0}, "F1": {"Vzz_1e21_V_per_m2": 2.58, "asymmetry": 0.13}, "F2": {"Vzz_1e21_V_per_m2": 13.1, "asymmetry": 0.06}, "F3": {"Vzz_1e21_V_per_m2": 13.8, "asymmetry": 0.08}}}, "ground_state": {"method": "r²SCAN", "program": "dft", "energy_above_hull_meV_per_atom": 89, "magnetic_order": "antiferromagnetic"}, "notes_on_the_results": {"notes": ["The remaining notes are on the crystal's structure and ground state.", "Without a U, the gap in r²SCAN of a compound with moments on an open d shell can be several times too narrow."]}, "run_times": {"this_property": ["r²SCAN single point with electric field gradients (24 atoms, 90 k-points, spin-polarised): 24 s on 16 vCPUs (Intel Xeon)."]}}